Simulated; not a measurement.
{"formula": "Sc2Rh5SiB2", "space_group": "P4/mbm", "property": "Seebeck coefficient against doping and temperature", "of": {"carriers": "electrons"}, "method": {"name": "Boltzmann equation at a constant relaxation time, on r²SCAN's bands with spin–orbit coupling", "program": "The DFT code and BoltzTraP2 26.3.1", "known_error": "In our tests on six undoped semimetals at 300 K, it had the wrong sign in four, and missed the measured coefficients by 9 to 177 μV/K. In later tests with the DFT code on ScAs and WSi₂, whose bands overlap by over 1 eV, it had the right signs, and missed their small coefficients by up to 7 μV/K. Our only test on a doped crystal whose bands overlap by over 0.1 eV in r²SCAN was Cu₃SbSe₄, which is really a semiconductor, and there it missed measured coefficients by up to 340 μV/K. Our checks add no k-points between the lines that a note describes, so a value can occasionally be off by several times what they show, above all where many bands cross near an edge, as in a supercell."}, "notes": ["Each mass is that of one parabolic band with as many electrons and the same conductivity or Seebeck coefficient. Those are of the electrons alone, and count the undoped crystal's own among them.", "The values without an axis are for grains of all orientations side by side.", "While one sign of carrier conducts, the coefficient depends on how the relaxation time changes with energy, and not on its length. The second set of values has scattering in proportion to the density of states, which in doped crystals missed measurements by more, nearly always falling short, and sometimes had the wrong sign. Among undoped semimetals it had the measured sign in CoSi, NbP, NbAs, TaAs and ScAs, but on r²SCAN's bands not in Fe₂VAl.", "Doping only moves the Fermi level in the static crystal's bands, which is crude at 10²¹ per cm³. Phonon drag and polarons are left out, and whether the crystal can be so doped or so heated isn't calculated."], "caution": "Some of these results are doubtful; see the notes after them.", "structure": {"cell": {"a": 9.106, "c": 3.105}, "sites": [["Sc", "4g", 0.1745, 0.6745, 0], ["Rh", "2c", 0, 0.5, 0.5], ["Rh", "8j", 0.071, 0.2123, 0.5], ["Si", "2a", 0, 0, 0], ["B", "4g", 0.3759, 0.8759, 0]], "relaxed_in": "r²SCAN", "starting_structure": "a calculated one from the Materials Cloud three-dimensional crystals database, as copied in the data set Massive Atomic Diversity"}, "values": {"net_doping_per_cm3": [1e+18, 1e+19, 1e+20, 1e+21], "seebeck_coefficient_microvolt_per_K": {"300 K": [-10, -10, -10, -7], "600 K": [-22, -22, -21, -17], "900 K": [-32, -32, -32, -27]}, "seebeck_coefficient_with_scattering_by_density_of_states_microvolt_per_K": {"300 K": [-6, -6, -5, 1], "600 K": [-12, -12, -11, -2], "900 K": [-19, -19, -18, -8]}, "seebeck_coefficient_by_axis_microvolt_per_K": {"a": {"300 K": [-16, -16, -16, -20], "600 K": [-39, -39, -40, -46], "900 K": [-57, -57, -58, -65]}, "c": {"300 K": [-10, -10, -9, -5], "600 K": [-19, -19, -19, -13], "900 K": [-28, -28, -28, -21]}}, "conductivity_over_relaxation_time_1e18_per_ohm_m_s": {"300 K": [210, 210, 210, 220], "600 K": [200, 200, 200, 220], "900 K": [200, 200, 200, 210]}, "conductivity_over_relaxation_time_by_axis_1e18_per_ohm_m_s": {"a": {"300 K": [36, 36, 37, 42], "600 K": [37, 37, 38, 44], "900 K": [40, 40, 40, 47]}, "c": {"300 K": [540, 540, 550, 580], "600 K": [530, 530, 530, 570], "900 K": [510, 510, 520, 550]}}, "undoped_seebeck_coefficient_microvolt_per_K": {"300 K": -10, "600 K": -22, "900 K": -32}, "undoped_seebeck_coefficient_with_scattering_by_density_of_states_microvolt_per_K": {"300 K": -6, "600 K": -12, "900 K": -19}, "undoped_seebeck_coefficient_by_axis_microvolt_per_K": {"a": {"300 K": -16, "600 K": -39, "900 K": -57}, "c": {"300 K": -10, "600 K": -19, "900 K": -28}}, "undoped_conductivity_over_relaxation_time_1e18_per_ohm_m_s": {"300 K": 210, "600 K": 200, "900 K": 200}, "undoped_conductivity_over_relaxation_time_by_axis_1e18_per_ohm_m_s": {"a": {"300 K": 36, "600 K": 37, "900 K": 40}, "c": {"300 K": 540, "600 K": 530, "900 K": 510}}, "undoped_carriers_of_each_sign_per_cm3": {"300 K": 5.3e+21, "600 K": 5.3e+21, "900 K": 5.4e+21}, "fermi_level_above_the_conduction_band_bottom_eV": {"300 K": [0.6, 0.6, 0.61, 0.67], "600 K": [0.6, 0.6, 0.61, 0.66], "900 K": [0.6, 0.6, 0.6, 0.66]}, "conductivity_mass_in_electron_masses": {"300 K": [0.89, 0.89, 0.89, 0.94], "600 K": [0.91, 0.91, 0.91, 0.96], "900 K": [0.94, 0.94, 0.94, 0.98]}, "seebeck_mass_in_electron_masses": {"300 K": [1.1, 1.1, 1.1, 0.75], "600 K": [1.2, 1.2, 1.2, 0.94], "900 K": [1.2, 1.2, 1.2, 1.1]}, "highest_power_factor_over_relaxation_time_1e10_W_per_m_K2_s": {"300 K": 2.2, "600 K": 9.6, "900 K": 20}, "doping_at_that_power_factor_per_cm3": {"300 K": 1e+17, "600 K": 1e+17, "900 K": 1e+17}, "seebeck_coefficient_at_that_power_factor_microvolt_per_K": {"300 K": -10, "600 K": -22, "900 K": -32}, "overlap_of_these_bands_eV": 1.49}, "ground_state": {"method": "r²SCAN", "program": "dft", "energy_above_hull_meV_per_atom": 0, "magnetic_order": "none"}, "notes_on_the_results": {"notes": ["The undoped crystal's own electrons and holes change the coefficient by 10 μV/K or more up to 10²¹ per cm³ at 300 K, up to 10²¹ at 600 K and up to 10²¹ at 900 K, and the second set's often at heavier doping and lower temperature too. Those values hang on the overlap, and on giving electrons and holes the same relaxation time. r²SCAN can close a real gap. HSE06 gives these bands no gap.", "The bands have an overlap of 1.49 eV, against an overlap of 1.38 eV without spin–orbit coupling. A narrow gap or an overlap can change much with the method, and these results with it.", "Within 0.3 eV of their bottom, the conduction bands have minima at a point near k = (0.5, 0.21, 0.47) (8 valleys) and at Z (one valley, 0.29 eV higher). Here k is in the reciprocal axes of the conventional cell. Valleys with a barrier of under 15 meV between them count as one. Where two bands cross, the interpolation can make the crossing look like a valley.", "The sums count the calculated bands' states within 1.2 eV of the band edges, with BoltzTraP2's limit on the Fermi function's argument (fd._FD_XMAX) set to 60. For the second set, our script finds the mean squared velocity at each energy in bins of 0.005 meV, on up to eight randomly shifted k-meshes.", "BoltzTraP2 interpolated the bands from 1,441 k-points that symmetry leaves distinct, and misses further points in and around the overlap by about 1 meV. The crystal's lattice planes lie up to 9.1 Å apart, so each k-point near a band edge was put on a line of 12 across the zone, at right angles to those planes. As a check, the sums were repeated with lines of half as many, and on a coarser mesh of the interpolated bands, each time with other random shifts. That changes the given tables of Seebeck coefficients and conductivities by 1% or less, with a coefficient's size taken as at least 86 μV/K and at most 500.", "If the real crystal has a gap, even HSE06 may leave it too narrow or closed, since the structure was relaxed without one, which can move the bonds that set it.", "The undoped values hang on the overlap, and the coefficient above all on the assumption that electrons and holes have the same relaxation time.", "The highest power factor is sought among the dopings of 10¹⁷ to 10²¹ per cm³ that give the coefficient the carriers' own sign, and leave the Fermi level within 0.5 eV of the overlap. At 300, 600 and 900 K it is still rising at one of those limits. At 300, 600 and 900 K its coefficient is under 100 μV/K in size, so the carriers' own conduction of heat would leave a poor thermoelectric."]}, "run_times": {"this_property": ["r²SCAN+SOC single point with band energies, 6 runs (20 atoms, 224 k-points): from 41 s (bands at 27 k-points) to 1.7 min (bands at 128 k-points) on 16 vCPUs (AMD EPYC), summing to 8.0 min.", "r²SCAN+SOC single point with band energies, 6 runs (20 atoms, 224 k-points): from 78 s to 5.7 min (both of those: bands at 134 k-points) on 16 vCPUs (Intel Xeon), summing to 16 min.", "BoltzTraP2, band interpolation and Boltzmann transport, 3 runs (20 atoms, 28 bands): from 70 s to 2.6 min (both of those: 1,441 irreducible k-points) on 4 vCPUs (AMD EPYC), summing to 5.0 min.", "BoltzTraP2, band interpolation and search for valleys (20 atoms, 28 bands, 645 irreducible k-points): 12 s on 4 vCPUs (AMD EPYC).", "Together these used 6.8 vCPU-hours."]}}